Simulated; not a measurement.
{"formula": "Zr3FeAl3Ge2", "space_group": "P-62m", "property": "orbital make-up of the electronic states", "method": {"name": "r²SCAN, with Löwdin's projections of the states", "program": "our DFT code", "known_error": "In our tests on 61 crystals, our DFT code and VASP agreed within 0.05 eV on a centre and 1 point on a share nine times in ten, but another choice of orbitals often changes a share by 10 to 60% of itself, and typically moves a centre by 0.1 eV, or by 0.3 for an early metal's d and 0.7 for a metal's p."}, "notes": ["Our DFT code projects the states on free atoms' orbitals, made orthogonal by Löwdin's method, and our own script averages over energy, so counts and shares are approximate.", "A shell's centre is the mean energy of the middle 80% of its filled states, over all its element's atoms, and its marks are the means around their 10% and 90% points. Its count includes its share of the bonds, so a formally empty shell has one too.", "Energies are from the Fermi level, and states are counted down to −12 eV, or −17 for Zr 4d, Al 3p, Ge 4s and Ge 4p. A shell may have gaps between its marks, so its centre is a mean and needn't be a level. Weight in a distant band can pull a mark far out, and the centre too.", "Densities of states are of both spins, and are converged to about 5%, except beside narrow peaks and in dips. Those at the Fermi level are averaged over about 0.1 eV, so beside a steep edge they take in its tail.", "The rest of the states lies in shells that aren't named, such as most elements' outer s, or in no orbital, as between the atoms. Most metals' empty p shells aren't projected on, so their neighbours' counts and shares take in part of that weight.", "The remaining notes are on the crystal's structure and ground state.", "r²SCAN puts the magnetic metals Cr, Fe and Co too low in energy beside many of their compounds, so one that has been made can seem unstable, most of all where that element is among its competing phases.", "r²SCAN can give a metal moments that are too large, or that the real one lacks, and can choose the wrong order."], "values": {"filled_shells": {"Zr 4d": {"electrons_per_atom": 3.2, "centre_eV": -2.52, "lower_mark_eV": -6.3, "upper_mark_eV": -0.5}, "Fe 3d": {"electrons_per_atom": 7.0, "centre_eV": -1.9, "lower_mark_eV": -3.4, "upper_mark_eV": -0.6}, "Al 3p": {"electrons_per_atom": 2.2, "centre_eV": -3.9, "lower_mark_eV": -8.8, "upper_mark_eV": -1.1}, "Ge 4s": {"electrons_per_atom": 1.2, "centre_eV": -9.76, "lower_mark_eV": -11.0, "upper_mark_eV": -5.6}, "Ge 4p": {"electrons_per_atom": 3.1, "centre_eV": -3.7, "lower_mark_eV": -6.4, "upper_mark_eV": -1.7}}, "states_at_the_fermi_level_per_eV_per_atom": 0.46, "mean_states_per_eV_per_atom_in_ranges_from_the_fermi_level": {"−1.5 to 0 eV": 0.54, "−0.3 to 0 eV": 0.49, "0 to 0.3 eV": 0.51, "0 to 1.5 eV": 0.53}, "shares_at_the_fermi_level_percent": {"Zr 4d": 57, "Fe 3d": 20, "Al 3p": 10, "Ge 4p": 5, "the rest": 8}, "states_at_the_fermi_level_per_eV_per_atom_of_its_element": {"Zr 4d": 0.79, "Fe 3d": 0.83, "Al 3p": 0.14, "Ge 4s": 0.006, "Ge 4p": 0.096}}, "structure": {"cell": {"a": 6.686, "c": 3.955}, "sites": [["Zr", "3f", 0.3967, 0, 0], ["Fe", "1a", 0, 0, 0], ["Al", "3g", 0.7688, 0, 0.5], ["Ge", "2d", "1/3", "2/3", 0.5]], "relaxed_in": "r²SCAN", "starting_structure": "a calculated one from the Alexandria database"}, "ground_state": {"method": "r²SCAN", "program": "our DFT code", "energy_above_hull_meV_per_atom": 41, "magnetic_order": "antiferromagnetic"}, "notes_on_the_results": {"notes": ["Within 1.5 eV of the Fermi level the density of states, per eV and atom and averaged over about 0.1 eV, is highest (0.84) at −0.95 eV. Within 1.5 eV of the Fermi level it is lowest (0.32) at −0.50 eV."]}, "run_times": {"this_property": ["Our DFT code, r²SCAN single point with density of states (18 atoms, 162 k-points, 1,020-point k-mesh for the density of states, spin-polarised): 3.4 min on 16 vCPUs (AMD EPYC)."]}}